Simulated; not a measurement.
{"formula": "Nd2SiO5", "space_group": "P2_1/c", "property": "effective masses", "method": {"name": "r²SCAN without spin–orbit coupling or phonons, as the bare bands' conductivity masses, averaged over each edge's carriers at 300 K", "program": "Our DFT code and BoltzTraP2 26.3.1"}, "notes": ["A carrier's mass is the harmonic mean over directions.", "The distance to the next band is the least at one k-point, among the states within 0.1 eV of the edge.", "A density-of-states mass gives the effective density of states at 300 K, and can lie under the conductivity mass where a band isn't parabolic.", "Real 4f levels, which are left out, can lie within the gap, and then take the place of a band edge.", "Coordinates of k are in the reciprocal axes of the conventional cell.", "The remaining notes are on the crystal's structure and ground state.", "Nd is calculated as trivalent, with its 4f electrons held in the core, so their moment and levels are left out. Its PAW file is pslibrary's, regenerated with an added f projector that was set by agreement with VASP.", "The gap in r²SCAN is usually too narrow, but the 4f levels that are left out, above all Pr's and Tb's, can really lie inside a wide gap, and make the real one narrower still."], "caution": "Some of these results are doubtful; see the notes after them.", "structure": {"cell": {"a": 9.267, "b": 7.298, "c": 6.899, "beta": 108.3}, "sites": [["Nd", "4e", 0.0218, 0.124, 0.2348], ["Nd", "4e", 0.39, 0.1522, 0.0923], ["Si", "4e", 0.2985, 0.5826, 0.0436], ["O", "4e", 0.1169, 0.1231, 0.9536], ["O", "4e", 0.1182, 0.6347, 0.9937], ["O", "4e", 0.2956, 0.0692, 0.3655], ["O", "4e", 0.3653, 0.0389, 0.7512], ["O", "4e", 0.4069, 0.7434, 0.5584]], "relaxed_in": "r²SCAN", "starting_structure": "a calculated one from the Materials Project"}, "values": {"electron_mass_mₑ": 1.5, "electron_masses_by_direction_mₑ": {"at 7° from the normal to the bc plane": 0.97, "along b": 1.6, "at 7° from c": 3.2}, "electron_density_of_states_mass_mₑ": 1.3, "effective_density_of_conduction_states_at_300_K_per_cm3": 3.8e+19, "conduction_bottom_at": "Γ", "distance_to_the_next_conduction_band_eV": 0.09, "hole_mass_mₑ": 4.5, "hole_masses_by_direction_mₑ": {"along b": 3.0, "at 12° from the normal to the ab plane": 4.0, "at 12° from a": 12}, "hole_density_of_states_mass_mₑ": 3.8, "effective_density_of_valence_states_at_300_K_per_cm3": 1.9e+20, "valence_top_at": "zone-boundary point k = (0.5, 0, 0)", "distance_to_the_next_valence_band_eV": 0.0}, "ground_state": {"method": "r²SCAN", "program": "our DFT code", "energy_above_hull_meV_per_atom": 0, "magnetic_order_without_4f_moments": "none"}, "notes_on_the_results": {"notes": ["The remaining notes are on the crystal's structure and ground state.", "Learned potentials relaxed some other structures of this formula and put them higher, and DFT didn't calculate them, so one may still be lower."], "on_the_method": {"known_error": "We have no test on bands as narrow as its holes', whose masses depend strongly on the functional, and whose real carriers often hop as small polarons."}}, "run_times": {"this_property": ["Our DFT code, r²SCAN single point with band energies, 5 runs (32 atoms, 24 k-points): from 11 s (bands at 42 k-points) to 55 s (bands at 320 k-points) on 16 vCPUs (AMD EPYC), summing to 3.1 min.", "BoltzTraP2, band interpolation and Boltzmann transport (32 atoms, 13 bands, 550 irreducible k-points): 6 s on 4 vCPUs (Intel Xeon).", "Together these used 49 vCPU-minutes."]}}